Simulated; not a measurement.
{"formula": "PbO", "space_group": "Pbcm", "property": "core-level binding energy in X-ray photoemission", "of": {"line": "Pb 4f7/2"}, "method": {"name": "HSE06 without the valence electrons' spin–orbit coupling, with a core electron taken out of one atom in a supercell of 32 atoms, and the valence electrons relaxed (ΔSCF)", "program": "dft", "known_error": "In our tests without moments, this calculation in HSE06 put 15 measured lines of elements past Ti too low by 0.4 to 2.8 eV, so only differences between one element's crystals should be set against measurements."}, "notes": ["The hole leaves the supercell charged. The DFT code adds 0.39 eV for its periodic images, with the electrons' permittivity of 5.8 to 6.7 that it gives in r²SCAN.", "Counted from the valence band's top, an energy tells as much of that top as of the atom's charge, and a spectrum that is counted from the Fermi level would lie higher.", "The energies are the calculation's own, with no measured line to set their scale. In the supercell, the DFT code's search for a lower state of the electrons was off. Satellites, vibrations and surfaces are left out.", "The remaining notes are on the crystal's structure and ground state.", "The gap in r²SCAN+rVV10 is typically 20 to 30% too narrow, by our tests.", "With spin–orbit coupling a gap in r²SCAN+rVV10 is usually too narrow, so it needn't be nearer the real one than the gap without."], "values": {"binding_energy_from_the_valence_band_top_eV": 134.58, "counted_from": "the valence band's top"}, "structure": {"cell": {"a": 5.93, "b": 5.508, "c": 4.706}, "sites": [["Pb", "4d", 0.2298, 0.0109, 0.25], ["O", "4d", 0.133, 0.407, 0.25]], "relaxed_in": "r²SCAN+rVV10", "starting_structure": "a measured one from the Crystallography Open Database"}, "ground_state": {"method": "r²SCAN+rVV10", "program": "dft", "energy_above_hull_meV_per_atom": 0, "magnetic_order": "none"}, "notes_on_the_results": {"notes": ["The same calculation in plain r²SCAN gives 136.16 eV. Part of that difference is the core's own, and alike in all of the element's crystals."]}, "run_times": {"this_property": ["HSE06 single point (8 atoms, 32 k-points): 12 s on 16 vCPUs (AMD EPYC).", "r²SCAN DFPT permittivity and Born charges with their ground state (8 atoms, 120 k-points, 480-point k-mesh for the field's response in a reduced basis): 60 s on 16 vCPUs (AMD EPYC).", "pydefect, image-charge correction: 2 s on 4 vCPUs (Intel Xeon).", "HSE06 ΔSCF core-level binding energy from a ground state and a spin-polarised core-hole run (32 atoms, 8 k-points): 6.0 min on 16 vCPUs (AMD EPYC).", "r²SCAN+rVV10 single point (8 atoms, 32 k-points): 4 s on 4 vCPUs (AMD EPYC).", "r²SCAN single point (8 atoms, 32 k-points): 2 s on 4 vCPUs (AMD EPYC).", "r²SCAN ΔSCF core-level binding energy from a ground state and a spin-polarised core-hole run (32 atoms, 8 k-points): 24 s on 16 vCPUs (AMD EPYC).", "Together these used 2.0 vCPU-hours."]}}